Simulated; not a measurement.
{"formula": "SrLaCoRuO6", "space_group": "Pc", "property": "electric field gradients and quadrupole couplings", "method": {"name": "r²SCAN+U (U = 2.3 eV on Co)", "program": "dft", "known_error": "In our tests on 74 crystals, none a known magnet or with a U, 83 quadrupole couplings lay typically 10% from the measured ones, but small ones can be far off, and in four salts with nearly degenerate d orbitals Fe's Mössbauer splittings were mostly 1.6 to 3 times too large."}, "notes": ["The gradients are for atoms at rest. Vzz is the tensor's principal value of largest size. A coupling is the size of eQVzz/h, for the isotope's tabulated quadrupole moment Q (Stone, IAEA, INDC(NDS)-0833, 2021). A site's number counts its element's sites in the structure's order.", "The gradients are those of the magnetic state, whose order, uneven filling of the orbitals or slight distortion can give a site a gradient or an asymmetry that the structure's symmetry forbids. Where it makes a site's atoms differ, the largest is given. An NQR line leaves out the hyperfine field of that order, which would split it.", "The remaining notes are on the crystal's structure and ground state.", "r²SCAN+U can choose the wrong magnetic order, or give one to a crystal that really has none."], "caution": "The crystal's structure or ground state is in some doubt; see the notes after the results.", "structure": {"cell": {"a": 5.584, "b": 5.616, "c": 9.657, "beta": 125.42}, "sites": [["Sr", "2a", 0, 0.2181, 0], ["La", "2a", 0.4858, 0.2894, 0.4994], ["Co", "2a", 0.2447, 0.2471, 0.7489], ["Ru", "2a", 0.746, 0.2483, 0.2501], ["O", "2a", 0.0642, 0.0451, 0.2898], ["O", "2a", 0.4392, 0.464, 0.2153], ["O", "2a", 0.5031, 0.0309, 0.7107], ["O", "2a", 0.5632, 0.2652, 0.0071], ["O", "2a", 0.9073, 0.2392, 0.4927], ["O", "2a", 0.9931, 0.4787, 0.7859]], "relaxed_in": "r²SCAN+U (U = 2.3 eV on Co)", "starting_structure": "a calculated one from the Alexandria database"}, "values": {"sites": {"Sr": {"Vzz_1e21_V_per_m2": -4.06, "asymmetry": 0.61, "isotope": "87Sr", "quadrupole_coupling_size_MHz": 29.9, "highest_NQR_line_MHz": 4.83}, "La": {"Vzz_1e21_V_per_m2": -9.65, "asymmetry": 0.45, "isotope": "139La", "quadrupole_coupling_size_MHz": 48.1, "highest_NQR_line_MHz": 10.1}, "Co": {"Vzz_1e21_V_per_m2": 9.06, "asymmetry": 0.33, "Vzz_axis": "at 57° to its shortest bond (to O)", "isotope": "59Co", "quadrupole_coupling_size_MHz": 92.0, "highest_NQR_line_MHz": 19.5}, "Ru": {"Vzz_1e21_V_per_m2": 1.15, "asymmetry": 0.18, "isotope": "101Ru", "quadrupole_coupling_size_MHz": 12.8, "highest_NQR_line_MHz": 3.82}, "O1": {"Vzz_1e21_V_per_m2": 6.97, "asymmetry": 0.24, "isotope": "17O", "quadrupole_coupling_size_MHz": 4.32, "highest_NQR_line_MHz": 1.28}, "O2": {"Vzz_1e21_V_per_m2": 7.23, "asymmetry": 0.26, "isotope": "17O", "quadrupole_coupling_size_MHz": 4.47, "highest_NQR_line_MHz": 1.32}, "O3": {"Vzz_1e21_V_per_m2": 7.21, "asymmetry": 0.15, "isotope": "17O", "quadrupole_coupling_size_MHz": 4.47, "highest_NQR_line_MHz": 1.33}, "O4": {"Vzz_1e21_V_per_m2": 7.54, "asymmetry": 0.34, "isotope": "17O", "quadrupole_coupling_size_MHz": 4.67, "highest_NQR_line_MHz": 1.37}, "O5": {"Vzz_1e21_V_per_m2": 6.9, "asymmetry": 0.14, "isotope": "17O", "quadrupole_coupling_size_MHz": 4.27, "highest_NQR_line_MHz": 1.28}, "O6": {"Vzz_1e21_V_per_m2": 7.33, "asymmetry": 0.37, "isotope": "17O", "quadrupole_coupling_size_MHz": 4.54, "highest_NQR_line_MHz": 1.33}}}, "ground_state": {"method": "r²SCAN+U", "program": "dft", "energy_above_hull_meV_per_atom": 0, "magnetic_order": "antiferromagnetic"}, "notes_on_the_results": {"notes": ["By Löwdin's projections, Co's d orbitals hold 7.20 electrons, and dxy + dx²−y² − (dxz + dyz)/2 − dz² is +0.34, with z along the axis of Vzz. These counts move charge from anions to cations, so they compare only between sites with like neighbours, and to about 0.03 electron. A positive imbalance makes Vzz more positive, but uneven p orbitals, which aren't counted, often outweigh it.", "The remaining notes are on the crystal's structure and ground state.", "The electrons with a U may settle in several states, and this is the lowest that a search found in this cell.", "The crystal has moments on Ru, which has no U, and in our tests on such compounds the gap in r²SCAN+U was typically a third of HSE06's.", "The ground state leaves out spin–orbit coupling, which is strong on Ru, and can change or remove the moments, and with them the order and any gap."]}, "run_times": {"this_property": ["r²SCAN+U single point with electric field gradients (40 atoms, 80 k-points, spin-polarised): 2.4 min on 16 vCPUs (AMD EPYC).", "r²SCAN+U single point (40 atoms, 80 k-points, spin-polarised): 1.9 min on 16 vCPUs (AMD EPYC).", "Together these used 70 vCPU-minutes."]}}